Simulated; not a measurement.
{"formula": "ZrSiO4", "space_group": "I4_1/amd", "property": "relaxed structure and ground state", "method": {"name": "MS2", "program": "VASP 6.6.1", "in_general": "The crystal is relaxed with density functional theory in VASP, a plane-wave PAW code, using MS2, a meta-GGA functional, with spin. DFT starts from a learned potential's guess (PET-MAD or PET-OMat) where that lies near the starting structure, and from the starting structure too where the guess goes far. A few collinear magnetic orders are tried wherever a moment survives, and the relaxation keeps the starting symmetry unless such an order lowers it. All this is at 0 K, for perfectly ordered crystals, without zero-point energy, spin–orbit coupling, a Hubbard U or long-range dispersion forces. VASP gives the energies, forces and stresses, and our own optimiser moves the atoms and the cell, with the stress corrected for the finite cutoff. In our tests, runs on one structure settled in states up to 0.17 eV per atom apart, and volumes were up to 8% too small."}, "values": {"volume_Å3_per_atom": 10.93, "density_g_per_cm3": 4.64, "formation_energy_eV_per_atom": -3.233, "band_gap_eV": 5.03, "least_direct_gap_eV": 5.25, "magnetic_order": "none"}, "structure": {"origin_choice": 2, "cell": {"a": 6.626, "c": 5.977}, "sites": [["Zr", "4a", 0, 0.75, 0.125], ["Si", "4b", 0, 0.25, 0.375], ["O", "16h", 0, 0.0662, 0.1951]], "relaxed_in": "MS2", "starting_structure": "a measured one from the Crystallography Open Database", "before_relaxation": {"space_group": "I4_1/amd", "origin_choice": 2, "cell": {"a": 6.614, "c": 5.985}, "sites": [["Zr", "4a", 0, 0.75, 0.125], ["Si", "4b", 0, 0.25, 0.375], ["O", "16h", 0, 0.0658, 0.1954]]}}, "measured": ["Measured at an unlisted temperature: a = 6.604 Å and c = 5.978 Å (Kolesov et al., European Journal of Mineralogy, 2001; COD 9005518). The relaxed volume is 0.7% larger. In the measured cell, the relaxed fractional coordinates put every atom within 0.01 Å of its measured place.", "The calculation began from the structure of COD 9002555 (Finch et al., American Mineralogist 86, 681, 2001)."], "notes_on_the_results": {"notes": ["Relaxed ZrSiO₄: space group I4_1/amd, 12 atoms in the primitive cell, 10.93 Å³ per atom, 4.64 g/cm³", "Neighbours: Zr has 8 O (4 at 2.14 and 4 at 2.27 Å). Si has 4 O at 1.62 Å [SiO₄ tetrahedron, angles 97 to 116°]. O has 1 Si at 1.62 Å and 2 Zr at 2.14 and 2.27 Å. The shortest Zr–Si distance is 2.99 Å, Zr–Zr 3.63 Å and Si–Si 3.63 Å.", "Formation energy: −3.233 eV per atom, from hcp Zr (space group P6_3/mmc), Si (space group Fd-3m) and O₂ molecules.", "Magnetism: no moments survive from a start with parallel spins.", "Band gap (MS2): 5.03 eV, indirect, from Γ to a point near k = (0.42, 0.39, 0.45). The least direct gap is 5.25 eV, at Γ. Here k is in the reciprocal axes of the conventional cell."]}, "run_times": {"this_calculation": ["VASP, MS2 single point, 2 runs (12 atoms): 1.9 min (192 k-points) and 3.6 min (32 k-points, spin-polarised, light settings) on 4 vCPUs (AMD EPYC).", "The learned potential PET-OMat, finite-difference Hessian to precondition DFT's relaxation (12 atoms): 8 s on 4 vCPUs (AMD EPYC).", "VASP, MS2 relaxation (12 atoms, 32 k-points, 3 steps): 3.0 min on 4 vCPUs (AMD EPYC).", "VASP, MS2 single point with band energies (12 atoms, 4×4×4 k-mesh, bands at 117 k-points): 7.1 min on 4 vCPUs (AMD EPYC).", "Together these used 63 vCPU-minutes."]}}